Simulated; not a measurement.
{"formula": "Al2O3", "space_group": "R-3c", "property": "point defect", "of": {"defect": "interstitial Ni"}, "method": {"name": "HSE06 supercell at one k-point, with the atoms relaxed from where r²SCAN left them after a search in PBEsol, and corrected for its size, with r²SCAN's changes of energy in a larger supercell of 190 atoms", "program": "VASP 6.6.1, with our DFT code for the band gap and the permittivities, and pydefect 0.10.1 for the correction", "known_error": "Twelve levels of V to Ni in five semiconductors, none an oxide or halide, lay 0.2 eV too near the valence band on average and up to 0.75; those tests had no larger supercell and no relaxation in the hybrid. This method failed a later check on impurities of many sorts, though it would have passed without the cases in Ge. It missed 11 of 52 measured levels, and we allowed at most a fifth. With each missed one put at a band edge, it was off by 17% of the gap on average, and a guess of mid-gap by 24%. That leaves out 54 more, which it hadn't settled or hadn't been run for. Of the 33 in hosts other than Ge it missed 2, and was off by 9%, against that guess's 24%."}, "notes": ["Charges from +4 to −2 were calculated, in a supercell of 80 atoms whose images lie 9.5 Å apart. There, at one mean-value k-point, away from Γ, VASP relaxed 28 defect structures with PBEsol, and then, with r²SCAN, the best at each charge that the defect held. A relaxation stops, often at its first step in the second functional, once it is predicted to gain under 4 meV more in the first or 8 meV in the second, and that gain is counted. One that runs out of steps may have up to 50 meV left. The size correction (after Kumagai and Oba) uses a static permittivity of 9.3 to 11.3 by axis.", "Where Ni has a partly filled d or f shell, its levels are less sure, since its starting structures and spins come from semilocal functionals, and a hybrid too can misplace such a shell.", "Only its likeliest places were calculated, so a lower one may have been missed. Only the nearest neighbours are listed, so longer bonds may be left out.", "The remaining notes are on the crystal's structure and ground state.", "The gap in r²SCAN is typically 20 to 30% too narrow, by our tests."], "caution": "Some of these results are doubtful; see the notes after them.", "structure": {"cell": {"a": 4.759, "c": 12.995}, "sites": [["Al", "12c", 0, 0, 0.1481], ["O", "18e", 0.3064, 0, 0.25]], "relaxed_in": "r²SCAN", "starting_structure": "a measured one from the Crystallography Open Database"}, "values": {"host_band_gap_eV": 8.09, "stable_charges": [3, 2, 1, 0, -2], "transition_levels": [{"charges": "+3/+2", "above_valence_band_eV": 0.41, "below_conduction_band_eV": 7.68}, {"charges": "+2/+1", "above_valence_band_eV": 4.5, "below_conduction_band_eV": 3.6}, {"charges": "+1/0", "above_valence_band_eV": 6.19, "below_conduction_band_eV": 1.9}, {"charges": "0/-2", "above_valence_band_eV": 7.39, "below_conduction_band_eV": 0.71}], "capture_of_a_carrier": {"charge_before": 1, "captures": "hole", "zero_phonon_line_eV": 4.5, "relaxation_energy_eV": 1.5, "mean_phonon_energy_meV": 83, "huang_rhys_factor": 18.1, "classical_barrier_to_nonradiative_capture_eV": 1.51, "emission_peak_if_radiative_eV": 3.0, "emission_width_at_300_K_eV": 0.86}}, "ground_state": {"method": "r²SCAN", "program": "our DFT code", "energy_above_hull_meV_per_atom": 0, "magnetic_order": "none"}, "notes_on_the_results": {"notes": ["VASP then relaxed the perfect cell and seven of the defect's structures in HSE06, on the same lattice. The perfect cell's atoms hardly moved. The valence-band top is the perfect cell's highest level, moved by r²SCAN's step from its k-point to the true top, and the gap of 8.1 eV is HSE06's by our DFT code.", "With r²SCAN, VASP also relaxed the states that are stable or nearly so in a larger supercell, of 190 atoms whose images lie 12.7 Å apart, and corrected them likewise. That changed their energies by −0.14 eV at +4, −0.06 eV at +3, −0.04 eV at +2, −0.02 eV at +1, −0.06 eV at 0, −0.11 eV at −1 and −0.22 eV at −2. HSE06 wasn't run in that cell, and its energies at those charges are given the same changes.", "As the Fermi level rises through the gap, the defect's charge goes from +3 to +2, then +1, then 0, then −2. (+3/+2) lies 0.41 eV above the valence-band top and 7.68 eV below the conduction-band bottom. (+2/+1) lies 4.50 eV above the valence-band top and 3.60 eV below the conduction-band bottom. (+1/0) lies 6.19 eV above the valence-band top and 1.90 eV below the conduction-band bottom. (0/−2) lies 7.39 eV above the valence-band top and 0.71 eV below the conduction-band bottom. It takes more than one electron at once (negative U), and there the charge −1 lies 0.61 eV higher.", "Counting from the valence-band top, the study from r²SCAN's energies, in the same gap, has (+4/+3) at 0.49 eV; (+3/+2) at 0.99 eV; (+2/+1) at 4.65 eV; (+1/0) at 5.82 eV; (0/−2) at 7.44 eV.", "At a charge of +2, with two unpaired electrons and 81% of the atoms' spin on one Ni, it has 6 O at 1.96 Å and 2 Al at 2.25 Å. At a charge of +1, with one unpaired electron and 88% of the atoms' spin on one Ni, it has 6 O at 2.00 to 2.13 Å and 2 Al at 2.18 Å. At a charge of +3, with one unpaired electron and 75% of the atoms' spin on one Ni, it has 6 O at 1.84 to 1.97 Å. At a charge of 0, it has 4 O at 1.83 to 2.22 Å and 2 Al at 2.15 to 2.22 Å. At a charge of −2, it has 3 O at 1.96 to 2.34 Å and 4 Al at 2.14 to 2.26 Å, and one O atom has moved 1.3 Å away from it.", "The defect's own relaxation in HSE06 gained 0.03 eV at +4, 0.01 eV at +3, 0.01 eV at +2, 0.01 eV at +1, 0.01 eV at 0, 0.01 eV at −1 and 0.04 eV at −2.", "At a charge of +1 the defect can capture a hole from the valence-band top, which frees 4.50 eV. The atoms then move, by 1.4 amu^½ Å in mass-weighted distance, and give 1.50 eV to phonons, so the emission peaks at 3.00 eV. Of that relaxation, 0.52 eV is the correction for the cell's size, mostly for the ions' polarisation beyond it. The motion and its forces are only those within the cell. By the forces that set off that motion, the phonons' mean energy is 83 meV, and so the Huang–Rhys factor is 18. That makes the band 0.83 eV wide at half its height in the cold, and 0.86 eV at 300 K. The two states' parabolas cross 1.5 eV up, which is the classical barrier to capture without light. Any error in HSE06's gap passes into these energies. Stiff modes rule the phonons' mean energy, so the Huang–Rhys factor is a lower bound. This isn't the light of a transition within Ni's own d or f shells, which wasn't calculated. In our one test, HSE06 put the emission of C in GaN 0.6 eV too low.", "HSE06 often makes so wide a gap too narrow, by a few tenths of an eV or, in the widest, by over 2 eV, so levels may lie further from one edge or both than is given, and one just inside the true gap may be missed.", "The functionals r²SCAN and HSE06 agree that this defect can turn positive (a donor level) or negative (an acceptor level), but not on its charges: in r²SCAN it is stable at a charge of +4, +3, +2, +1, 0 and −2; in HSE06 at +3, +2, +1, 0 and −2. A level counts here however deep it is, and needn't dope the crystal. Of the levels that can be compared, (+3/+2) differs most: r²SCAN and HSE06 put it 12% and 5% of the way up their gaps, and differ by 7% of the gap. These results aren't independent: the hybrid starts from r²SCAN's structures and spins and tries no other charge, and r²SCAN takes HSE06's band edges. The defect wasn't calculated in DD-RSH-CAM.", "Across a series of dopants between the atoms in this crystal, r²SCAN, HSE06 and DD-RSH-CAM agree on the trend of the levels that all three give as values. Among 8 dopants, 30 pairs of those levels have the same charges and lie at least 5% of the gap apart in some functional, and all three put 30 of these pairs in the same order. That leaves out any level that one of them doesn't settle, on which they may agree less. On whether a dopant can turn positive, negative, both or neither anywhere in the gap, they agree for 8 of the 8 whose stable charges all three give."]}, "run_times": {"this_property": ["Our DFT code, r²SCAN single point (10 atoms, 100 k-points): 6 s on 4 vCPUs (Intel Xeon).", "Our DFT code, HSE06 single point with band energies (10 atoms, 4×4×4 k-mesh, bands at 1 k-point): 9 s on 16 vCPUs (AMD EPYC).", "Our DFT code, r²SCAN single point with band energies (10 atoms, 6×6×6 k-mesh, bands at 4 k-points): 5 s on 4 vCPUs (Intel Xeon).", "Our DFT code, r²SCAN DFPT Γ-point phonons, permittivity and Born charges with their ground state (10 atoms, 100 k-points, further k-points of its own for the field's response): 9 s on 16 vCPUs (AMD EPYC).", "pydefect, finite-size charge corrections, 46 runs: 1 to 3 s each on 4 vCPUs (AMD EPYC), summing to 98 s.", "Its runs, timed or not, include those on the perfect crystal, and the semilocal search for the defect's structures."]}}